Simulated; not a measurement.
{"formula": "Sc6Rh2Sn", "space_group": "Immm", "property": "electric field gradients and quadrupole couplings", "method": {"name": "r²SCAN", "program": "dft", "known_error": "In our tests on 74 crystals, 83 quadrupole couplings of various elements lay typically 10% from the measured ones, and within 25% four times in five, though small ones can be far off."}, "notes": ["The gradients are for atoms at rest. Vzz is the tensor's principal value of largest size. A coupling is the size of eQVzz/h, for the isotope's tabulated quadrupole moment Q (Stone, IAEA, INDC(NDS)-0833, 2021). A site's number counts its element's sites in the structure's order.", "Spin–orbit coupling is left out, which can move the gradients at and beside Sn. In our tests it moved some heavy elements' by next to nothing, and Bi's in Bi₂Se₃ by over half."], "caution": "Some of these results are doubtful; see the notes after them.", "values": {"sites": {"Sc1": {"Vzz_1e21_V_per_m2": 2.0, "asymmetry": 0.27, "Vzz_axis": "along a", "isotope": "45Sc", "quadrupole_coupling_size_MHz": 10.6, "highest_NQR_line_MHz": 2.26}, "Sc2": {"Vzz_1e21_V_per_m2": -0.29, "asymmetry": 0.31, "Vzz_axis": "at 16° to its shortest bond (to Rh)", "isotope": "45Sc", "quadrupole_coupling_size_MHz": 1.56, "highest_NQR_line_MHz": 0.332}, "Sc3": {"Vzz_1e21_V_per_m2": -4.54, "asymmetry": 0.29, "Vzz_axis": "towards a neighbouring Rh", "isotope": "45Sc", "quadrupole_coupling_size_MHz": 24.1, "highest_NQR_line_MHz": 5.12}, "Rh1": {"Vzz_1e21_V_per_m2": 19.9, "asymmetry": 0.37}, "Rh2": {"Vzz_1e21_V_per_m2": -10.3, "asymmetry": 0.68}, "Sn1": {"Vzz_1e21_V_per_m2": 4.62, "asymmetry": 0.03}, "Sn2": {"Vzz_1e21_V_per_m2": 2.92, "asymmetry": 0.98}}}, "structure": {"cell": {"a": 8.867, "b": 8.969, "c": 9.648}, "sites": [["Sc", "8l", 0, 0.2912, 0.2371], ["Sc", "8m", 0.1972, 0, 0.1717], ["Sc", "8n", 0.2886, 0.3149, 0], ["Rh", "4g", 0, 0.1632, 0], ["Rh", "4i", 0, 0, 0.3632], ["Sn", "2b", 0, 0.5, 0.5], ["Sn", "2d", 0.5, 0, 0.5]], "relaxed_in": "r²SCAN", "starting_structure": "a calculated one from the Alexandria database"}, "ground_state": {"method": "r²SCAN", "program": "dft", "energy_above_hull_meV_per_atom": 35, "magnetic_order": "none"}, "notes_on_the_results": {"notes": ["At Rh1, Rh2, Sn1 and Sn2, a coarser mesh of k-points may change the gradient by up to a quarter, or by 0.04 × 10²¹ V/m² where it is small.", "Where the asymmetry is near 1, Vzz's sign and axis say little."]}, "run_times": {"this_property": ["r²SCAN single point with electric field gradients, 2 runs (18 atoms): 13 s (256 k-points) and 25 s (500 k-points) on 16 vCPUs (AMD EPYC)."]}}